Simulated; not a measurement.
{"formula": "Ba3La2Cr2Ti3O15", "space_group": "Cmmm", "property": "altermagnetism and spin splitting", "method": {"name": "r²SCAN+U (U = 1 eV on Cr and 1.4 eV on Ti)", "program": "dft", "known_error": "Its classing of a given order agreed with a second analysis for all 137 antiferromagnets in our tests, so it is as sure as the calculated order and structure."}, "notes": ["The remaining notes are on the crystal's structure and ground state.", "In our tests on oxides, the gap in r²SCAN with a U missed measured ones by 0.5 eV on average, and was about as often too wide as too narrow.", "r²SCAN+U can choose the wrong magnetic order, or give one to a crystal that really has none."], "values": {"is_altermagnet": false, "largest_spin_moment_within_a_sphere_μB": 2.34}, "structure": {"cell": {"a": 5.611, "b": 27.81, "c": 3.951}, "sites": [["Ba", "2a", 0, 0, 0], ["Ba", "4i", 0, 0.3977, 0], ["La", "4i", 0, 0.2029, 0], ["Cr", "4j", 0, 0.2988, 0.5], ["Ti", "2c", 0.5, 0, 0.5], ["Ti", "4j", 0, 0.1025, 0.5], ["O", "2b", 0.5, 0, 0], ["O", "4f", 0.25, 0.25, 0.5], ["O", "4i", 0, 0.1042, 0], ["O", "4i", 0, 0.295, 0], ["O", "8q", 0.2366, 0.1533, 0.5], ["O", "8q", 0.2494, 0.4489, 0.5]], "relaxed_in": "r²SCAN+U (U = 1 eV on Cr and 1.4 eV on Ti)", "starting_structure": "a calculated one from the Materials Project"}, "ground_state": {"method": "r²SCAN+U", "program": "dft", "energy_above_hull_meV_per_atom": 13, "magnetic_order": "antiferromagnetic"}, "notes_on_the_results": {"notes": ["In the calculated order, spins are opposed in all of the Cr–Cr pairs at 3.90 Å and in all at 3.95 Å. The real crystal's pattern can be another.", "It isn't an altermagnet, since a translation takes one spin's atoms to the other's, which makes the two spins' bands the same at every k-point. None of the orders that were searched is one."]}}